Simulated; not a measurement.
{"subject": "Diffusion of one Cu adatom on Ag(100)", "series": ["Adatoms on Ag(100), in which the adatom changes", "Cu adatoms on metals' fcc (100) faces, in which the substrate's metal changes"], "substrate": "The cell has Ag₈₀ and one adatom, in 11.53 × 11.53 Å at 90°, and is 23.7 Å high. It was cut from the fcc crystal (a = 4.077 Å in r²SCAN+rVV10), with close-packed rows along x, and its lowest 32 atoms are held. The clean slab was relaxed in each semilocal method, also from one random shake, which found nothing lower by over 0.02 eV. No other reconstruction was tried, whatever the real face does.", "method": {"r²SCAN+rVV10": "Plane-wave PAW in the DFT code, with a cutoff of 450 eV (the middle of a smooth one), 3 × 3 k-points centred on Γ, Gaussian smearing of 0.15 eV extrapolated to zero, and a dipole correction. Sites and saddles were run without spin, unless a test of each found a lower magnetic state. Each site and saddle is converged to 0.03 eV/Å on DFT's own forces, and each saddle's DFT curvature along its path is negative or nearly zero, unless a doubt says otherwise. Forces had an SCF tolerance of 1e-6 eV an atom, which is looser than the default. Each energy had the default, and the program's search for lower electronic states.", "PBEsol": "Converged in the same way at its own lattice constant (-0.6%), with a cutoff of 420 eV. Its points began at r²SCAN+rVV10's, and it had no search of its own for other sites or paths.", "RPBE": "Converged in the same way at its own lattice constant (+3.3%), with a cutoff of 420 eV. Its points began at r²SCAN+rVV10's, and it had no search of its own for other sites or paths.", "search": "The learned potential PET-MAD-S v1.6.0 and then PET-OMAD-S v1.0.0, corrected to this case's 15 r²SCAN+rVV10 points, proposed the structures. From 4 unlike places it found 1 site and traced 1 path between sites, and 2 exchanges with one surface atom, of which DFT followed the lowest if it came within about 0.6 eV of the hops. Every energy here is DFT's, but which sites a saddle joins, and the stability of each point in other directions, rest on that corrected potential.", "left_out": "The energies have no zero-point or thermal part, and no spin–orbit coupling. The cell is neutral, and the surface has no defects but those named."}, "known_errors": ["Against 87 measured barriers on flat faces, mostly of metals, r²SCAN+rVV10's median error is 26% (0.08 eV), more often too high than too low, which misses our mark of 20%. Between cases that share an adatom or a substrate and differ by over 0.1 eV, it has the right order in 169 of 186 pairs, with a mean error of 47% of the mean difference. The measurements have errors too, and those of different laboratories sometimes differ severalfold. On the 67 that all three have, the median errors are 25% in r²SCAN+rVV10, 26% in PBEsol and 19% in RPBE.", "Against 26 measured adsorption energies of metal atoms, nearly all on metals, r²SCAN+rVV10's median error is 26% (0.53 eV; always guessing the measured median gives 15%), and it binds too strongly in 21. That misses our mark of 10%.", "A harder search from other starts, begun on another potential, was made for 24 random cases of this sort. It changed none of 31 barriers by over 0.03 eV, and 2 more had a value in only one of the searches. Rearranged structures are only met by chance, and it met one over 0.1 eV below the usual search's lowest in 1 of those cases. In one its lowest site was 1.6 eV (20%) higher.", "In 15 random cases on flat metals, two more layers with a finer k-mesh and more vacuum changed barriers by a mean of 0.01 eV (2% of their mean size) and at most 0.03 eV, and adsorption energies by a mean of 0.04 eV (1% or less of their mean size) and at most 0.14 eV. In 1 case the larger cell gave no barrier. In one more the two cells' lowest sites were unlike structures, 2.8 eV apart.", "In 11 random cases on flat metals, a wider cell changed barriers by a mean of 0.01 eV (3% of their mean size) and at most 0.07 eV, and adsorption energies by a mean of 0.04 eV (1% of their mean size) and at most 0.11 eV. In one more the two cells' lowest sites were unlike structures, 1.1 eV apart."], "meanings": "An adsorption energy is from the clean slab and the free atom, and is negative where the atom binds. A barrier for hopping is the highest saddle on the lowest route that was found from the adatom's lowest site to a copy of it, less that site's energy. A structure counts as rearranged, and not as a site, if an atom of the slab has left its place, or if the adatom lies over 2 Å below where it would touch the slab from above (by covalent radii). In an exchange the adatom takes a surface atom's place, and that atom becomes the adatom. Its barrier also counts from the lowest site.", "energies_eV": {"barrier for hopping, in the easiest direction": {"r²SCAN+rVV10": 0.72, "PBEsol": 0.743, "RPBE": 0.571}, "barrier for exchange with a surface atom": {"r²SCAN+rVV10": 0.508, "PBEsol": 0.56, "RPBE": 0.376}, "adsorption energy": {"r²SCAN+rVV10": -3.056, "PBEsol": -3.053, "RPBE": -2.191}}, "agreement_between_methods": ["The barrier for hopping spans 0.172 eV among these 3 methods, or 25% of their mean size.", "The adsorption energy spans 0.865 eV among these 3 methods, or 31% of their mean size.", "Of the easiest hop and exchange, exchange is lower in r²SCAN+rVV10, PBEsol and RPBE.", "They agree on the sign of each energy that more than one of them gives."], "rates_per_second": {"about": "At 25, 100, 250 and 400 °C, for crossing one copy of that saddle from the site that its barrier counts from, by transition-state theory with no tunnelling or recrossing. Every method takes r²SCAN+rVV10's prefactors, which treat the adatom alone, on a held slab, as a quantum harmonic oscillator. The prefactors haven't been checked against measurements, and an error of 0.1 eV in a barrier changes a rate 49-fold at 25 °C and 5.6-fold at 400 °C.", "hopping, in the easiest direction": {"prefactor": "3.9e12, 3.9e12, 3.8e12, 3.8e12 (from vibrations of 4.1, 4.1 and 4.2 THz at the site, and 3.7 and 5.0 THz across the saddle)", "r²SCAN+rVV10": "2.6e0, 7.3e2, 4.4e5, 1.6e7", "PBEsol": "1.1e0, 3.6e2, 2.7e5, 1.0e7", "RPBE": "8.6e2, 7.5e4, 1.2e7, 2.0e8", "fastest_over_slowest": "8.1e2, 2.1e2, 45, 19"}, "exchange with a surface atom": {"prefactor": "3.9e12, 3.9e12, 3.8e12, 3.8e12 (assumed to be that for hopping in the easiest direction, so these rates may be tenfold off or more)", "r²SCAN+rVV10": "1.0e4, 5.3e5, 4.9e7, 6.0e8", "PBEsol": "1.3e3, 1.1e5, 1.5e7, 2.5e8", "RPBE": "1.7e6, 3.2e7, 9.2e8, 5.9e9", "fastest_over_slowest": "1.3e3, 3.1e2, 59, 24"}}, "routes_in_r²SCAN+rVV10": {"barrier for hopping, in the easiest direction": "Routes of this height span the whole plane. On the corrected potential one of them has 1 move, of 2.9 Å, and advances by (0.0, -2.9) Å.", "barrier for exchange with a surface atom": "On the corrected potential the Ag atom that is pushed out ends 3.7 Å from where the adatom was."}, "sites_and_saddles_in_r²SCAN+rVV10": {"lowest site": {"place": "a fourfold hollow", "nearest_neighbours_A": "1 Ag at 2.53, 3 Ag at 2.54", "height_over_the_clean_slab's_outermost_atom_A": 1.42, "most_displaced_atom_of_the_slab": "Ag, by 0.07 Å", "adatom's_Bader_charge_e": 0.04, "adatom's_Hirshfeld_moment_muB": 0.0, "change_in_the_work_function_eV": -0.05, "atoms_around_the_adatom_A": "Cu 0.00 0.00 0.00; Ag -1.49 -1.49 -1.40; Ag 1.49 -1.49 -1.40; Ag -1.49 1.49 -1.40; Ag 1.49 1.49 -1.40; Ag 0.00 0.00 -3.41"}, "saddle of the hop": {"energy_over_the_lowest_site_eV": 0.72, "place": "a bridge", "nearest_neighbours_A": "2 Ag at 2.45", "height_over_the_clean_slab's_outermost_atom_A": 1.87, "most_displaced_atom_of_the_slab": "Ag, by 0.10 Å", "adatom's_Bader_charge_e": 0.03, "adatom's_Hirshfeld_moment_muB": 0.0, "change_in_the_work_function_eV": -0.12, "adatom's_rough_share_of_the_motion_along_the_path": 0.94, "atoms_around_the_adatom_A": "Cu 0.00 0.00 0.00; Ag 1.52 0.00 -1.93; Ag -1.52 0.00 -1.93; Ag 1.44 2.86 -1.83; Ag 1.44 -2.86 -1.83; Ag -1.44 2.86 -1.83; Ag -1.44 -2.86 -1.84; Ag 0.00 -1.45 -3.90; Ag 0.00 1.45 -3.90"}, "saddle of the exchange": {"energy_over_the_lowest_site_eV": 0.508, "nearest_neighbours_A": "3 Ag at 2.45, 1 Ag at 2.59, 1 Ag at 2.68", "height_over_the_clean_slab's_outermost_atom_A": 0.51, "most_displaced_atom_of_the_slab": "Ag, by 1.38 Å, with its neighbours 1 Cu at 2.45, 2 Ag at 2.62, 1 Ag at 2.91, 1 Ag at 2.97 Å", "adatom's_Bader_charge_e": 0.04, "adatom's_Hirshfeld_moment_muB": 0.0, "change_in_the_work_function_eV": 0.04, "adatom's_rough_share_of_the_motion_along_the_path": 0.51, "atoms_around_the_adatom_A": "Cu 0.00 0.00 0.00; Ag -1.71 -1.71 0.34; Ag 2.13 -1.11 -0.48; Ag -1.11 2.13 -0.48; Ag 0.47 0.47 -2.51; Ag 1.86 1.86 -0.49; Ag 0.51 -2.37 -2.44; Ag -2.37 0.51 -2.44; Ag -2.33 -2.33 -2.44; Ag -4.01 -0.79 -0.52; Ag -0.79 -4.01 -0.52"}, "end of the exchange": {"nearest_neighbours_A": "1 Ag at 2.55, 1 Ag at 2.63, 3 Ag at 2.69, 2 Ag at 2.76, 2 Ag at 2.99", "height_over_the_clean_slab's_outermost_atom_A": -0.28, "most_displaced_atom_of_the_slab": "Ag, by 2.31 Å, with its neighbours 1 Cu at 2.55, 2 Ag at 2.69, 1 Ag at 2.81 Å", "place": "in the place of the atom that it pushed out", "adatom's_Bader_charge_e": 0.08, "adatom's_Hirshfeld_moment_muB": 0.0, "change_in_the_work_function_eV": -0.12, "atoms_around_the_adatom_A": "Cu 0.00 0.00 0.00; Ag -1.24 -1.24 1.86; Ag 1.40 1.40 -1.74; Ag -1.49 1.40 -1.74; Ag 1.40 -1.49 -1.74; Ag -1.47 -1.47 -1.71; Ag 2.75 -0.04 0.27; Ag -0.04 2.75 0.27; Ag -2.98 0.05 0.26; Ag 0.05 -2.98 0.26; Ag -0.04 -0.04 -3.76; Ag 2.84 2.84 0.28; Ag -2.92 2.88 0.28; Ag 2.88 -2.92 0.28; Ag -2.91 -2.91 0.33"}}, "clean_surface": {"work_function_eV": {"r²SCAN+rVV10": 4.29, "PBEsol": 4.39, "RPBE": 4.06}, "top_layer's_d_band_centre_from_the_Fermi_level_eV": {"r²SCAN+rVV10": {"Ag": -4.38}}}, "free_atom": {"moment_muB": {"r²SCAN+rVV10": 1.0, "PBEsol": 1.0, "RPBE": 1.0}}, "run_times": ["r²SCAN+rVV10 relaxation of a bulk metal in the DFT code (1 atoms): 8 s on 8 vCPUs (AMD EPYC).", "r²SCAN+rVV10 relaxation of a clean slab (80 atoms): 456 s on 16 vCPUs (AMD EPYC).", "search for sites and paths on the learned potential PET-MAD-S v1.6.0 (81 atoms): 135 s on 8 vCPUs (AMD EPYC).", "r²SCAN+rVV10 single points that steer the search in the DFT code, 2 runs (81 atoms): 150 to 185 s each on 16 vCPUs (AMD EPYC, Intel Xeon).", "search for sites and paths on the learned potential PET-OMAD-S v1.0.0, corrected to the DFT points so far, 2 runs (81 atoms): 101 to 129 s each on 8 vCPUs (AMD EPYC, Intel Xeon).", "r²SCAN+rVV10 points that settle a minimum, and its search for lower states, in the DFT code, 2 runs (81 atoms): 508 to 2,006 s each on 16 vCPUs (AMD EPYC, Intel Xeon).", "r²SCAN+rVV10 points that settle a saddle, and its search for lower states, in the DFT code, 2 runs (81 atoms): 721 to 891 s each on 16 vCPUs (AMD EPYC).", "r²SCAN+rVV10 single point of a clean slab, with the search for lower states, in the DFT code (80 atoms): 440 s on 16 vCPUs (AMD EPYC).", "r²SCAN+rVV10 states of a free atom in the DFT code (1 atoms): 31 s on 8 vCPUs (AMD EPYC).", "r²SCAN+rVV10 single points for the adatom's vibrations in the DFT code, 2 runs (81 atoms): 318 to 319 s each on 16 vCPUs (AMD EPYC).", "PBEsol relaxation of a bulk metal in the DFT code (1 atoms): 8 s on 8 vCPUs (AMD EPYC).", "PBEsol relaxation of a clean slab, 2 runs (80 atoms): 26 to 237 s each on 16 vCPUs (AMD EPYC).", "PBEsol single point of a clean slab, with the search for lower states, in the DFT code (80 atoms): 247 s on 16 vCPUs (AMD EPYC).", "PBEsol states of a free atom in the DFT code (1 atoms): 11 s on 8 vCPUs (AMD EPYC).", "PBEsol points that settle a minimum, and its search for lower states, in the DFT code (81 atoms): 355 s on 16 vCPUs (AMD EPYC).", "PBEsol points that settle a saddle, and its search for lower states, in the DFT code, 2 runs (81 atoms): 405 to 423 s each on 16 vCPUs (AMD EPYC, Intel Xeon).", "RPBE relaxation of a bulk metal in the DFT code (1 atoms): 8 s on 8 vCPUs (AMD EPYC).", "RPBE relaxation of a clean slab, 2 runs (80 atoms): 24 to 261 s each on 16 vCPUs (AMD EPYC).", "RPBE single point of a clean slab, with the search for lower states, in the DFT code (80 atoms): 280 s on 16 vCPUs (AMD EPYC).", "RPBE states of a free atom in the DFT code (1 atoms): 11 s on 8 vCPUs (AMD EPYC).", "RPBE points that settle a minimum, and its search for lower states, in the DFT code (81 atoms): 597 s on 16 vCPUs (Intel Xeon).", "RPBE points that settle a saddle, and its search for lower states, in the DFT code, 2 runs (81 atoms): 410 to 699 s each on 16 vCPUs (AMD EPYC, Intel Xeon)."]}